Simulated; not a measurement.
{"formula": "BaBiAlSe4", "space_group": "P2_1/m", "property": "orbital make-up of the electronic states", "method": {"name": "r²SCAN+rVV10, with Löwdin's projections of the states", "program": "our DFT code", "known_error": "In our tests on 61 crystals, our DFT code and VASP agreed within 0.05 eV on a centre and 1 point on a share nine times in ten, but another choice of orbitals often changes a share by 10 to 60% of itself, and typically moves a centre by 0.1 eV, or by 0.3 for an early metal's d and 0.7 for a metal's p."}, "notes": ["Our DFT code projects the states on free atoms' orbitals, made orthogonal by Löwdin's method, and our own script averages over energy, so counts and shares are approximate.", "A shell's centre is the mean energy of the middle 80% of its filled states, over all its element's atoms, and its marks are the means around their 10% and 90% points. Its count includes its share of the bonds, so a formally empty shell has one too.", "Energies are from the valence-band top, and states are counted down to −17 eV. A shell may have gaps between its marks, so its centre is a mean and needn't be a level. Weight in a distant band can pull a mark far out, and the centre too.", "The shares of the highest filled and the lowest empty state are means over any states that are degenerate with them. Those within 0.3 eV can differ, since a flatter band nearby can outweigh that state.", "The rest of the states lies in shells that aren't named, such as most elements' outer s, or in no orbital, as between the atoms. Most metals' empty p shells aren't projected on, so their neighbours' counts and shares take in part of that weight.", "The empty d shell of Ba is projected on for the shares, and not for the counts.", "The d shell of Ba is wide enough to take in part of the neighbours' states, so its weight in the filled states can be too high.", "These states are calculated without spin–orbit coupling, which would split Ba 5p, Bi 6p and Se 4p.", "The remaining notes are on the crystal's structure and ground state.", "Without spin–orbit coupling, the gap in r²SCAN+rVV10 of a compound of Pb, Bi or Po can be far wider than the real one, as it is in PbTe and Bi₂Te₃.", "With spin–orbit coupling a gap in r²SCAN+rVV10 is usually too narrow, so it needn't be nearer the real one than the gap without."], "structure": {"cell": {"a": 6.877, "b": 7.056, "c": 8.725, "beta": 107.96}, "sites": [["Ba", "2e", 0.2444, 0.25, 0.4411], ["Bi", "2e", 0.2685, 0.25, 0.9635], ["Al", "2e", 0.726, 0.25, 0.8174], ["Se", "2e", 0.9239, 0.25, 0.6409], ["Se", "2e", 0.9371, 0.25, 0.0878], ["Se", "4f", 0.5052, 0.0086, 0.2297]], "relaxed_in": "r²SCAN+rVV10", "starting_structure": "a calculated one from the Alexandria database"}, "values": {"filled_shells": {"Ba 5p": {"electrons_per_atom": 6.0, "centre_eV": -12.77, "lower_mark_eV": -13.4, "upper_mark_eV": -11.9}, "Bi 6s": {"electrons_per_atom": 2.0, "centre_eV": -10.19, "lower_mark_eV": -13.2, "upper_mark_eV": -4.3}, "Bi 6p": {"electrons_per_atom": 2.2, "centre_eV": null, "lower_mark_eV": null, "upper_mark_eV": -1.7}, "Al 3p": {"electrons_per_atom": 1.8, "centre_eV": null, "lower_mark_eV": null, "upper_mark_eV": -1.8}, "Se 4p": {"electrons_per_atom": 4.8, "centre_eV": -1.96, "lower_mark_eV": -4.3, "upper_mark_eV": -0.6}}, "shares_within_0.3_eV_of_the_valence_band_top_percent": {"Se 4p": 94, "Ba 5d": 1, "Bi 6p": 1, "Bi 6s": 1, "the rest": 2}, "shares_within_0.3_eV_of_the_conduction_band_bottom_percent": {"Bi 6p": 60, "Se 4p": 22, "Ba 5d": 8, "Al 3p": 1, "the rest": 9}, "shares_of_the_highest_filled_state_percent": {"Se 4p": 97, "Bi 6p": 2, "the rest": 1}, "shares_of_the_lowest_empty_state_percent": {"Bi 6p": 64, "Se 4p": 19, "Ba 5d": 10, "Al 3p": 2, "the rest": 5}}, "ground_state": {"method": "r²SCAN+rVV10", "program": "our DFT code", "energy_above_hull_meV_per_atom": 75, "magnetic_order": "none"}, "notes_on_the_results": {"notes": ["Part of Bi 6p lies far down, among the s bands, which pull its lower mark down to −9.6 eV, and can pull its centre too, which comes out at −3.51 eV, so neither is given as a value.", "Part of Al 3p lies far down, among the s bands, which pull its lower mark down to −13.0 eV, and can pull its centre too, which comes out at −6.37 eV, so neither is given as a value.", "The highest energy at which Ba 5p holds most of the states is −12.53 eV, with no empty range between that and the next filled states."]}, "run_times": {"this_property": ["Our DFT code, r²SCAN+rVV10 single point with density of states, 2 runs (14 atoms, 48 k-points, 504-point k-mesh for the density of states): 50 to 55 s each on 16 vCPUs (AMD EPYC).", "Of these, the runs added for the analysis of the shells (methods run: r²SCAN+rVV10) used 13 vCPU-minutes.", "Of these, the runs added for the analysis of the band edges (methods run: r²SCAN+rVV10) used 15 vCPU-minutes.", "A calculation may also rest on runs that weren't added for it."]}}